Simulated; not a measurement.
{"formula": "CdMo6Se8", "space_group": "R-3", "property": "optical response and colour of a metal", "method": {"name": "r²SCAN", "program": "dft", "known_error": "In our tests on 21 metals, its reflectance near 633 nm missed the measured one by 4 percentage points in the median, but by 19 to 28 in copper, TiN and AuAl₂, and in an earlier test by 38 in VN."}, "notes": ["The spectrum is that of independent particles, without local fields or spin–orbit coupling. The free electrons' damping isn't calculated, but taken as 0.1 eV. The transitions between bands are smeared by 0.1 eV, and their lifetimes, which would smooth peaks and dips, are left out.", "A reflectance is a flat surface's at normal incidence, and the colour is that of its mirror reflection in daylight. They and ε are means over polarisations. The film is free-standing and has that mean ε, and the sunlight is AM1.5G. The sphere is far smaller than the wavelength, and a value for a range is a mean over photon energy. The dip is the lowest clear local minimum from 390 to 750 nm, and its place is only rough.", "The lowest plasmon is taken as the first energy at which ε₁ rises through zero with an ε₂ under 2, or under 5 if that zero is sharp. The strongest peak of energy loss can lie far higher. Over 8 eV ε₁ often grazes zero, so the plasmon can be many eV wide, and another zero could have counted. Its energy hasn't been tested against measurement."], "values": {"unscreened_plasma_energy_of_free_electrons_eV": 1.32, "polarisation_of_plasmon_and_onset": "none, as they are those of the mean ε", "lowest_plasmon_eV": 21.31, "interband_onset_eV": null, "reflectance_percent": {"450 nm": 39, "550 nm": 45, "633 nm": 43, "650 nm": 42}, "permittivity_at_633_nm": {"ε1": 16, "ε2": 12}, "dip_in_reflectance": {"wavelength_nm": 470, "reflectance_percent": 37}, "interband_ε2": {"0.5 eV": 15, "0.75 eV": 7.1, "1 eV": 5.9, "1.25 eV": 7.9, "1.5 eV": 8.8, "2 eV": 12, "3 eV": 15, "5 eV": 12}, "colour_CIELAB": {"L*": 72, "a*": -2, "b*": 5, "C*": 5}, "sunlight_absorbed_by_an_opaque_piece_percent": 60, "daylight_through_a_10_nm_film_percent": 28, "width_of_hyperbolic_range_eV": 0.0, "absorption_of_a_small_sphere_in_water_um2_per_um3": {"400 to 700 nm": 8.3, "700 to 1350 nm": 2.9}, "mean_interband_ε2_from_800_to_2500_nm": 8.4}, "structure": {"cell": {"a": 9.798, "c": 11.373}, "sites": [["Cd", "3a", 0, 0, 0], ["Mo", "18f", 0.0163, 0.1658, 0.4028], ["Se", "6c", 0, 0, 0.2272], ["Se", "18f", 0.0091, 0.3804, 0.2548]], "relaxed_in": "r²SCAN", "starting_structure": "a calculated one from the Materials Project"}, "ground_state": {"method": "r²SCAN", "program": "dft", "energy_above_hull_meV_per_atom": 31, "magnetic_order": "none"}, "notes_on_the_results": {"notes": ["The mean ε₁ first rises through zero at 0.40 eV, but with an ε₂ of 22 that is too damped to count as a plasmon. The lowest zero that is sharp, or has little loss, is the plasmon at 21.31 eV.", "Up to 8 eV, the mean ε₂ of the transitions between bands has local peaks of 16 at 2.2 eV and 17 at 3.6 eV. It is already over 1 at 0.3 eV, the lowest energy that is looked at, so no onset is given. A clear window, in which it stays under 1 just above the plasmon, is looked for only where the plasmon lies under 5 eV.", "Between 0.5 and 5 eV, a small sphere of it in water absorbs with its most prominent peak at 2.52 eV, where its cross-section for each volume is 11 μm² per μm³ and ε is 6.4 + 15i for the polarisation that absorbs most. By 5 eV that cross-section has risen further, to 42. The sphere's plasmon needs ε₁ near −3.5 and a small ε₂.", "From 0.37 eV to 0.45 eV, ε₁ is negative for one polarisation and positive for another, and that is the widest of several such stretches. But to count as hyperbolic it has to be larger in size than ε₂ in both, and no such range is 0.05 eV wide. Within that stretch it comes nearest at 0.39 eV, where ε is −2.2 + 25i across c and 3.0 + 20i along c."]}, "run_times": {"this_property": ["r²SCAN single point with independent-particle optics (15 atoms, 196 k-points, 98-point k-mesh for the optics, 237 bands, k·p interpolation between the k-points): 48 s on 16 vCPUs (AMD EPYC)."]}}